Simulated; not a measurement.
{"defect": "interstitial O", "place": "6.2 Å into the amorphous SiO₂ from interface 2, the N face, (000-1), of GaN under SiO₂", "stack": "SiO₂ on the polar faces of GaN", "series": ["interstitial O in a stack of SiO₂ on the polar faces of GaN, by its depth at interface 2, the N face, (000-1), of GaN under SiO₂"], "model": "The clean cell has 266 atoms and is 11.5 × 11.5 Å in the plane. It repeats 12 Å of GaN and 13 Å of amorphous SiO₂, with no vacuum. In the plane the GaN has r²SCAN's lattice constant (a = 3.184 Å). The film is one small, fully bonded network of about 2.3 g/cm³, which stands in for the glass. Interface 1 has 12 Ga–O bonds to the film. Interface 2 has seven N–Si and four N–Ga bonds to the film, with four Ga atoms in the film beside it. Both faces' bonding was chosen by counting electrons, to fill every bond and to offset the crystal's polarisation. The cell has one threefold Ga atom and three threefold O atoms. The cell is one of 48 networks that were annealed by switching bonds under a model of springs, with six H atoms on chosen sorts of site. The learned potential PET-MAD relaxed the lowest, and r²SCAN chose among eight for a low energy, a clean gap, a small field in the channel and a usual density. The cell was aged until 47 anneals and pushes with PET-MAD proposed nothing that r²SCAN put 0.01 eV lower. r²SCAN then relaxed its atoms and its period. A real interface has many local structures, and this is only one.", "method": "Plane-wave PAW DFT in our DFT code, with waves that fade out about a cutoff of 510 eV and end at 561, the one k-point (¼, ¼, ¼) and 0.01 eV of Gaussian smearing. The meta-GGA r²SCAN and the screened hybrid HSE06 each relaxed all the atoms, at a fixed lattice. The learned potential PET-MAD, which knows no charge, relaxed 74 starts near this site and proposed 31 forms. Rough neutral single points, and then the relaxed states' orbitals, suggested which charges could be stable with the Fermi level between about -1.0 and 4.8 eV on HSE06's scale below. No charge past ±4 was tried, nor past ±2 in a cell that differs from the clean one only by an O atom or an added H. r²SCAN relaxed the likeliest forms, and some that were built by rule, with the charge +2, +1, 0, −1 or −2. In each charge that it held, it also relaxed any new form among the lowest two that another learned potential found from those forms and 32 or more distortions. That search had two rounds, whose starts and forms are counted together, repeats included. The second had more and other distortions, and handed up to twice as many forms to r²SCAN. HSE06 relaxed the lowest of them and further starts, with the charge +2, +1, 0, −1 or −2. Each charge's lowest state was then solved again, in every functional, with a free spin and a search for lower electronic states. A charge counts only if it stays at the defect. Its periodic images are removed by this study's own solution of Komsa and Pasquarello's model, with a Gaussian charge and a fitted dipole between layers of calculated permittivity, lined up at the far atoms. As a check, HSE06 relaxed each state again in a cell of twice the area, without that search. A layer's band edges are calculated apart, in the same functional on a k-mesh, and lined up by the potential at its inner atoms. They are the bulk material's, and lack a thin layer's confinement, though a monolayer's are those of the lone sheet. A crystal's have r²SCAN's shift from spin–orbit coupling, which nothing else has, and a glass's lie in the tails of its bands. No energy has vibrations or temperature.", "known_errors": "Against 10 measured levels of dangling bonds at Si and SiC under SiO₂, HSE06 was 0.58 eV off on average (28% of the gap). That failed our check, as it did no better between like cases than predicting no change. On Si its +1/0 levels were on average 0.31 eV too low (28%), and its 0/−1 levels 0.13 eV too high (12%). On SiC those of a C adatom over a second-layer C, which may not be the measured centre, were 2.01 eV too high (62%). On the hollow site, which was tried afterwards, its +1/0 level was 0.43 eV too low (13%), and its 0/−1 level 0.92 eV too high (28%). Against 46 measured levels of main-group defects in bulk crystals, placed in the middle of such stacks' channels, HSE06 gave a value for 43, and was 0.13 eV off on average (7% of the gap). That missed our marks, but beat predicting no change between like cases. Against 24 measured levels of transition metals placed likewise, HSE06 was 0.18 eV off on average (13% of the gap). That passed our check. Against 9 measured levels in insulators, which are less surely assigned, HSE06 gave a value for 7, and was 0.54 eV off on average (8% of the insulator's calculated gap), mostly too low. That missed our marks, but beat predicting no change between like cases. Against 36 measured valence offsets at insulators, HSE06 was 0.73 eV off on average (36% of their size), mostly too low. That missed our marks, but beat predicting no change between like cases. HSE06's isotropic hyperfine couplings were a median of 22% from 9 measured ones. That missed our marks, but beat predicting no change between like cases. This stack's HSE06 barrier for holes from GaN into amorphous SiO₂, at its (0001) face, is 1.16 eV (53%) under the median of 4 laboratories' measurements, which span 1.4 eV. This stack's HSE06 barrier for holes from GaN into amorphous SiO₂, at its (000-1) face, is 1.60 eV (60%) under the median of 2 laboratories' measurements, which span 1.1 eV. This stack's HSE06 barrier for electrons from GaN into amorphous SiO₂, at its (0001) face, is 0.31 eV (11%) over one laboratory's measurement. This stack's HSE06 barrier for electrons from GaN into amorphous SiO₂, at its (000-1) face, is 1.10 eV (52%) over one laboratory's measurement. A 4×4 k-mesh moved r²SCAN's formation energies of seven defects by up to 0.03 eV (about 1%) in a stack on Si that is 12 Å wide, and a Si vacancy's by 0.18 eV (about 5%) in one of 11 Å. The search for forms had one round unless the method says two, and it can miss a lower one, above all in a glass. After one round, a harder search put some charge over 0.1 eV lower in r²SCAN in 18 of 70 random defects, by 0.55 eV on average (19% of those formation energies) and up to 1.3. After two, a third round did so in 8 of 50 others, by 0.47 eV on average (23% of those formation energies) and up to 1.0. A state with fewer than two unpaired electrons had our DFT code's light search for lower electronic states, and its standard one lowered none of 180 such states. In 139 defects, VASP's r²SCAN levels on the same structures differed by 0.02 eV on average (0.8% of the first layer's HSE06 gap).", "notes": ["In HSE06 these atoms have left their sites in the clean stack, by up to 1.9 Å: in charge −2, Ga169. The energies and levels of such a charge include that rearrangement.", "A cell of twice the area moves HSE06's energy of charge −2 by +0.37 eV, so the values aren't converged to better than that.", "The defect may have further levels in its own layer's wider gap, since a charge whose orbital lies in the bands of GaN can't be kept on it here.", "In charge −2 it lies 4.4 Å into the amorphous SiO₂ from interface 2, the N face, (000-1), of GaN under SiO₂."], "conventions": "Edges, levels and orbitals count from each functional's own valence edge of GaN, where that layer comes nearest to the defect. A formation energy has the Fermi level there, and exchanges atoms with O₂ molecules. Atoms keep their numbers in the clean stack. The near atoms' places count from the defect's centre, with z across the layers. Each is at its periodic image nearest that, so a bond may cross the cell's edge. An IAO charge is an atom's charge in our DFT code's intrinsic atomic orbitals. A distortion includes any shift of whole layers against each other, which so small a cell can exaggerate.", "band_edges_eV": {"HSE06": {"GaN": {"valence": 0.0, "conduction": 3.21}, "amorphous SiO₂": {"valence": -1.02, "conduction": 6.45}}, "HISS": {"GaN": {"valence": 0.0, "conduction": 4.06}, "amorphous SiO₂": {"valence": -1.29, "conduction": 7.25}}, "TASK": {"GaN": {"valence": 0.0, "conduction": 3.11}, "amorphous SiO₂": {"valence": -0.87, "conduction": 7.63}}, "r²SCAN": {"GaN": {"valence": 0.0, "conduction": 2.36}, "amorphous SiO₂": {"valence": -0.75, "conduction": 5.61}}, "G₀W₀ from HSE06, in the bulk crystal, on HSE06's scale, with no like correction to the defect's levels": {"known_error": "G₀W₀'s edges aren't shown to be better than the hybrids'. It has no vertex terms or vibrations, its gap of Si is 1.41 eV, or 26% over the 1.12 measured at room temperature, and a start from r²SCAN made seven crystals' gaps 6 to 15% narrower.", "GaN": {"valence": -0.8, "conduction": 3.11}}}, "lowest held charges as the Fermi level rises through the gap of GaN": {"HSE06": ["+1", "0", "−2"], "HISS": ["+1", "0", "−2"], "TASK": ["0", "−2"], "r²SCAN": ["0", "−2"]}, "charge_transition_levels": [{"charges": "+1/0", "eV": {"HSE06": 0.39, "HISS": 0.64, "TASK": -0.07, "r²SCAN": -0.02}, "against GaN": {"in the gap": ["HSE06", "HISS"], "under the valence edge": ["TASK", "r²SCAN"]}, "in_HSE06": {"both_charges_can_be_the_lowest": true, "mass_weighted_distortion_angstrom_root_u": 2.5, "from the edges of GaN, eV": {"over_valence": 0.39, "under_conduction": 2.82}, "from the edges of amorphous SiO₂, eV": {"over_valence": 1.41, "under_conduction": 6.06}, "at the fixed atoms of charge +1": {"vertical_level_eV": 2.1, "relaxation_energy_eV": 1.72}, "eV in a cell of twice the area": 0.34}}, {"charges": "0/−2", "eV": {"HSE06": 2.25, "HISS": 2.67, "TASK": 1.34, "r²SCAN": 1.64}, "against GaN": {"in the gap": ["HSE06", "HISS", "TASK", "r²SCAN"]}, "in_HSE06": {"both_charges_can_be_the_lowest": true, "mass_weighted_distortion_angstrom_root_u": 31.6, "note": "The two charges differ in their bonds, so the distortion and any relaxation energy include that rebonding, which may have a barrier.", "from the edges of GaN, eV": {"over_valence": 2.25, "under_conduction": 0.96}, "from the edges of amorphous SiO₂, eV": {"over_valence": 3.27, "under_conduction": 4.2}, "eV in a cell of twice the area": 2.45}}], "charge_states": [{"charge": "+1", "formation_energy_eV": {"HSE06": 1.0, "HISS": 0.67, "r²SCAN": 1.36}, "in_HSE06": {"net_spin_moment_mu_B": 1, "atoms": [{"atom": "O267", "bonds_angstrom": {"Si190": 1.588, "Si202": 1.651}, "bond_angles_degrees": [138.8], "iao_charge": -0.91}, {"atom": "O234", "bonds_angstrom": {"O236": 1.296, "Si190": 1.795}, "bond_angles_degrees": [125.0], "iao_charge": -0.17, "iao_charge_in_the_clean_stack": -0.93}, {"atom": "O236", "bonds_angstrom": {"O234": 1.296, "Si183": 1.814}, "bond_angles_degrees": [106.8], "iao_charge": -0.17, "iao_charge_in_the_clean_stack": -0.9}, {"atom": "Si190", "bonds_angstrom": {"O231": 1.574, "O264": 1.58, "O267": 1.588, "O234": 1.795}, "bond_angles_degrees": [94.8, 102.6, 108.9, 114.3, 114.6, 118.4], "iao_charge": 1.86, "iao_charge_in_the_clean_stack": 1.85}, {"atom": "Si202", "bonds_angstrom": {"O248": 1.6, "O244": 1.601, "O252": 1.627, "O267": 1.651}, "bond_angles_degrees": [105.5, 106.1, 106.2, 109.7, 113.1, 116.5], "iao_charge": 1.86, "iao_charge_in_the_clean_stack": 1.86}], "new_bonds_angstrom": {"Si190–O267": 1.59, "Si202–O267": 1.65, "O234–O236": 1.3}, "broken_bonds_angstrom": {"Si190–O236": 2.75, "Si202–O234": 3.1}, "largest_move_of_a_host_atom_angstrom": {"within 5 Å": 1.99, "beyond": 0.34}, "hirshfeld_spins": {"O234": 0.46, "O236": 0.44}, "hyperfine_couplings_MHz": [{"atom": "O234", "isotope": "O-17", "isotropic": -57.9, "principal_values": [-237.9, 30.2, 33.9]}, {"atom": "O236", "isotope": "O-17", "isotropic": -46.9, "principal_values": [-216.3, 35.6, 40.0]}, {"atom": "O158", "isotope": "O-17", "isotropic": -10.7, "principal_values": [-17.6, -7.3, -7.2]}, {"atom": "Si183", "isotope": "Si-29", "isotropic": 12.8, "principal_values": [11.4, 13.4, 13.7]}], "localised_orbitals": [{"eV": 0.82, "spin": "down", "filling": 0.0, "share_on_the_near_atoms": 0.93, "largest_shares": {"O234": 0.45, "O236": 0.43}}], "included_correction_for_periodic_images_eV": 0.17, "near_atoms_angstrom": {"O267": [-0.06, -0.01, 0.0], "Si190": [0.89, -1.24, -0.3], "Si202": [-0.99, 0.58, 1.23], "O234": [0.24, -2.26, 1.03], "O244": [-0.06, 0.57, 2.53], "O231": [2.42, -0.96, -0.02], "O252": [-2.31, -0.38, 1.27], "O264": [0.61, -2.12, -1.58], "O248": [-1.44, 2.1, 1.01], "O227": [-1.58, 2.36, -1.51], "Si200": [-1.54, 3.2, -0.16], "O262": [1.42, 2.83, -1.73], "Si193": [-2.93, -1.84, 1.03], "O245": [1.31, -0.39, -3.34], "O224": [-2.77, -2.33, -0.5], "O236": [0.27, -3.55, 1.06], "Si181": [1.07, -1.97, -3.15], "Si183": [-1.12, -4.09, 2.1]}}, "change of HSE06's formation energy in a cell of twice the area, eV": 0.02, "higher_forms_without_the_electronic_search": {"r²SCAN": [{"eV_higher": 0.26, "net_spin_moment_mu_B": 1, "new_bonds_angstrom": {"Si190–O267": 1.64, "Si202–O267": 1.6, "O234–O244": 1.4}, "broken_bonds_angstrom": {"Ga136–O153": 2.87, "Si190–O234": 3.61, "Si202–O244": 2.48}}, {"eV_higher": 0.93, "net_spin_moment_mu_B": 1, "new_bonds_angstrom": {"O262–O267": 1.34}}]}}, {"charge": "0", "formation_energy_eV": {"HSE06": 1.39, "HISS": 1.31, "r²SCAN": 1.33}, "in_HSE06": {"net_spin_moment_mu_B": 0, "atoms": [{"atom": "O267", "bonds_angstrom": {"Si190": 1.619, "Si202": 1.631}, "bond_angles_degrees": [132.4], "iao_charge": -0.92}, {"atom": "Si190", "bonds_angstrom": {"O264": 1.602, "O231": 1.603, "O267": 1.619, "O234": 1.641}, "bond_angles_degrees": [98.6, 108.6, 109.4, 109.6, 115.2, 115.5], "iao_charge": 1.85, "iao_charge_in_the_clean_stack": 1.85}, {"atom": "O236", "bonds_angstrom": {"O234": 1.429, "Si183": 1.665}, "bond_angles_degrees": [103.2], "iao_charge": -0.47, "iao_charge_in_the_clean_stack": -0.9}, {"atom": "Si202", "bonds_angstrom": {"O248": 1.611, "O244": 1.611, "O252": 1.631, "O267": 1.631}, "bond_angles_degrees": [104.1, 107.9, 108.4, 108.5, 112.6, 115.4], "iao_charge": 1.86, "iao_charge_in_the_clean_stack": 1.86}, {"atom": "O234", "bonds_angstrom": {"O236": 1.429, "Si190": 1.641}, "bond_angles_degrees": [121.3], "iao_charge": -0.49, "iao_charge_in_the_clean_stack": -0.93}], "new_bonds_angstrom": {"Si190–O267": 1.62, "Si202–O267": 1.63, "O234–O236": 1.43}, "broken_bonds_angstrom": {"Si190–O236": 2.68, "Si202–O234": 3.0}, "largest_move_of_a_host_atom_angstrom": {"within 5 Å": 1.97, "beyond": 0.5}, "included_correction_for_periodic_images_eV": 0.0, "near_atoms_angstrom": {"O267": [0.0, 0.0, 0.0], "Si190": [0.82, -1.38, -0.23], "Si202": [-0.95, 0.53, 1.22], "O234": [0.18, -2.25, 1.01], "O244": [-0.04, 0.6, 2.55], "O231": [2.39, -1.09, -0.12], "O252": [-2.26, -0.44, 1.31], "O248": [-1.45, 2.05, 1.0], "O264": [0.53, -2.13, -1.61], "O227": [-1.58, 2.35, -1.51], "Si200": [-1.55, 3.17, -0.14], "Si193": [-2.88, -1.9, 1.03], "O262": [1.4, 2.83, -1.76], "O245": [1.31, -0.4, -3.38], "O224": [-2.77, -2.32, -0.53], "O236": [0.25, -3.67, 1.03], "Si181": [1.05, -1.97, -3.14], "Si183": [-1.01, -4.11, 2.03]}}, "change of HSE06's formation energy in a cell of twice the area, eV": -0.02, "higher_forms_without_the_electronic_search": {"HSE06": [{"eV_higher": 0.18, "net_spin_moment_mu_B": 0, "new_bonds_angstrom": {"Si202–O267": 1.67, "O234–O267": 1.44}, "broken_bonds_angstrom": {"Si202–O234": 2.21}}], "r²SCAN": [{"eV_higher": 0.14, "net_spin_moment_mu_B": 0, "new_bonds_angstrom": {"Si190–O267": 1.63, "Si202–O267": 1.62, "O234–O252": 1.48}, "broken_bonds_angstrom": {"Si190–O234": 4.0, "Si202–O252": 2.42}}, {"eV_higher": 0.26, "net_spin_moment_mu_B": 0, "new_bonds_angstrom": {"Si190–O267": 1.63, "Si202–O267": 1.62, "O234–O244": 1.49}, "broken_bonds_angstrom": {"Ga136–O153": 2.88, "Si190–O234": 3.67, "Si202–O244": 2.42}}, {"eV_higher": 0.46, "net_spin_moment_mu_B": 0, "new_bonds_angstrom": {"Si194–O267": 1.64, "O231–O267": 1.48}, "broken_bonds_angstrom": {"Si194–O231": 2.36}}, {"eV_higher": 0.58, "net_spin_moment_mu_B": 0, "new_bonds_angstrom": {"Si202–O267": 1.64, "O248–O267": 1.5}, "broken_bonds_angstrom": {"Si202–O248": 2.35}}, {"eV_higher": 1.89, "net_spin_moment_mu_B": 0, "new_bonds_angstrom": {"O262–O267": 1.52}}]}}, {"charge": "−2", "formation_energy_eV": {"HSE06": 5.89, "HISS": 6.64, "r²SCAN": 4.61}, "in_HSE06": {"net_spin_moment_mu_B": 0, "atoms": [{"atom": "O267", "bonds_angstrom": {"Ga169": 1.713, "Si177": 1.75}, "bond_angles_degrees": [159.6], "iao_charge": -0.85}, {"atom": "N8", "bonds_angstrom": {"Ga20": 1.815, "Ga23": 1.824, "Ga26": 1.832}, "bond_angles_degrees": [114.8, 117.3, 117.7], "iao_charge": -0.93, "iao_charge_in_the_clean_stack": -0.88}, {"atom": "Ga169", "bonds_angstrom": {"O267": 1.713, "O171": 1.794, "O170": 1.809}, "bond_angles_degrees": [91.3, 127.5, 139.5], "iao_charge": 1.26, "iao_charge_in_the_clean_stack": 1.16}, {"atom": "Ga136", "bonds_angstrom": {"N129": 1.871, "N122": 1.899, "N121": 1.906}, "bond_angles_degrees": [114.2, 118.1, 118.9], "iao_charge": 0.96, "iao_charge_in_the_clean_stack": 0.96}, {"atom": "O153", "bonds_angstrom": {"Si185": 1.624, "Ga150": 1.829}, "bond_angles_degrees": [115.7], "iao_charge": -0.87, "iao_charge_in_the_clean_stack": -0.81}, {"atom": "O172", "bonds_angstrom": {"Si196": 1.604, "Si192": 1.756}, "bond_angles_degrees": [133.8], "iao_charge": -0.91, "iao_charge_in_the_clean_stack": -0.87}], "new_bonds_angstrom": {"Ga169–O267": 1.71, "O172–Si192": 1.76, "Si177–O267": 1.75}, "broken_bonds_angstrom": {"N8–Ga169": 4.27, "Ga136–O153": 3.0, "Ga169–O172": 3.49}, "largest_move_of_a_host_atom_angstrom": {"within 5 Å": 1.98, "beyond": 0.66}, "localised_orbitals": [{"eV": 0.42, "spin": "both", "filling": 1.0, "share_on_the_near_atoms": 0.5, "largest_shares": {"O267": 0.21, "O239": 0.17, "O256": 0.04}}, {"eV": 0.63, "spin": "both", "filling": 1.0, "share_on_the_near_atoms": 0.94, "largest_shares": {"O267": 0.47, "O232": 0.2, "O257": 0.09, "O239": 0.09}}, {"eV": 0.85, "spin": "both", "filling": 1.0, "share_on_the_near_atoms": 0.89, "largest_shares": {"O239": 0.28, "O267": 0.28, "O256": 0.19, "O257": 0.08}}], "included_correction_for_periodic_images_eV": 0.39, "near_atoms_angstrom": {"O234": [-0.45, -0.51, -0.02], "Si202": [-1.43, 0.27, 1.01], "Si190": [0.49, -1.84, -0.13], "O231": [2.01, -1.34, 0.0], "O248": [-1.49, 1.87, 0.91], "O244": [-0.88, -0.05, 2.47], "O264": [0.29, -2.46, -1.61], "O252": [-2.91, -0.36, 0.85], "O236": [0.09, -3.0, 0.93], "O262": [1.21, 2.65, -1.65], "O227": [-1.82, 2.38, -1.52], "Si200": [-1.66, 3.12, -0.1], "O245": [1.07, -0.61, -3.35], "O171": [1.55, 0.76, 3.25], "Si181": [0.76, -2.19, -3.12], "Si193": [-3.31, -1.93, 0.92], "O224": [-3.21, -2.56, -0.56], "Ga169": [1.79, 2.53, 3.12], "O267": [2.4, 3.41, 1.78], "Si177": [3.51, 3.94, 0.54], "O170": [0.81, 2.81, 4.62], "Si185": [5.4, -0.87, -4.68], "O172": [4.58, 3.42, 5.01], "O153": [-5.05, -1.7, -5.62], "Ga20": [2.28, 1.4, 7.63], "Si196": [-5.7, 2.38, 5.23], "N121": [-2.21, -1.15, -7.71], "N8": [2.69, 3.13, 7.25], "Ga136": [-3.61, 0.13, -7.52], "Si192": [4.48, 5.17, 5.01], "N122": [-3.22, 1.96, -7.82], "Ga23": [1.41, 4.38, 7.6], "Ga26": [4.43, 3.59, 7.55], "Ga150": [-5.68, -2.17, -7.27], "N129": [-5.34, -0.38, -8.01]}}, "change of HSE06's formation energy in a cell of twice the area, eV": 0.37}], "to_add_to_HSE06's_formation_energies_eV": {"with O from amorphous SiO₂ that is in equilibrium with the element Si": 4.29}, "charges_tried_and_not_held": {"HSE06": {"+2": "a hole lay in the stack's own filled states, wholly or in part", "−1": "the charge or a change of bonds went elsewhere in the stack"}, "r²SCAN": {"+2": "a hole lay in the stack's own filled states, wholly or in part", "−1": "the charge or a change of bonds went elsewhere in the stack"}}, "agreement_of_the_functionals": {"formation_energies_of_one_sign": "3 of 3"}, "run_times": ["r²SCAN relaxation in our DFT code (266 atoms): 59 s on 16 vCPUs (AMD EPYC).", "search of the defect's forms with the learned potential PET-MAD, 2 runs (267 atoms): 314 to 516 s each on 16 vCPUs (AMD EPYC, Intel Xeon).", "r²SCAN single point with a search for lower states in our DFT code (266 atoms): 203 s on 16 vCPUs (AMD EPYC).", "r²SCAN rough single points on the proposed forms in our DFT code, 8 runs (267 atoms): 161 to 217 s each on 16 vCPUs (AMD EPYC 9755, Intel Xeon 6975P-C, Intel Xeon Platinum 8488C).", "r²SCAN relaxation in our DFT code, 30 runs (266 to 267 atoms): 11 to 37 s each on one H100.", "relaxations with a learned potential, and not DFT, 5 runs (267 atoms): 8 to 17 s each on one shared H100.", "r²SCAN single point with a search for lower states in our DFT code, 4 runs (267 atoms): 12 to 21 s each on one H100.", "HSE06 relaxation in our DFT code (266 atoms): 371 s on 16 vCPUs (AMD EPYC).", "HSE06 single point with a search for lower states in our DFT code (266 atoms): 41 s on one H200.", "HSE06 relaxation in our DFT code, 10 runs (267 to 533 atoms): 19 to 138 s each on one H100.", "HSE06 single point with a search for lower states in our DFT code, 5 runs (267 atoms): 40 to 145 s each on one H100.", "HISS single point with a search for lower states in our DFT code, 3 runs (267 atoms): 54 to 63 s each on one H100.", "HISS single point with a search for lower states in our DFT code (266 atoms): 93 s on one H200.", "TASK single point with a search for lower states in our DFT code, 3 runs (267 atoms): 15 to 20 s each on one H100.", "TASK single point with a search for lower states in our DFT code (266 atoms): 142 s on 16 vCPUs (AMD EPYC).", "HSE06 relaxation in our DFT code (532 atoms): 36 s on one H200."]}